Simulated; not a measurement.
{"formula": "Sr2PdZn7", "space_group": "P-4m2", "property": "plasma frequency and Fermi velocity", "method": {"name": "r²SCAN", "program": "The DFT code and BoltzTraP2 26.3.1", "known_error": "In our tests on 28 metals, its plasma frequencies missed the measured ones by 13% in the median and were mostly too high, most of all in the magnets Fe and FeSn, at 1.7 and 2.6 times the measured."}, "notes": ["BoltzTraP2 interpolated the bands from 660 irreducible k-points. The sums over the Fermi surface are at 300 K, without spin–orbit coupling. The plasma frequency is Drude's, unscreened. All electrons are taken to have one mean free path λ, which isn't calculated. Correlations that make electrons heavier are left out."], "values": {"plasma_frequency_eV": 5.31, "rms_fermi_velocity_1e5_m_per_s": 6.77, "resistivity_times_mean_free_path_1e-16_ohm_m2": 12.6, "lowest_plasma_frequency_eV": 4.33, "highest_plasma_frequency_eV": 5.73, "resistivity_times_mean_free_path_along_best_axis_1e-16_ohm_m2": 10.5, "resistivity_times_mean_free_path_along_worst_axis_1e-16_ohm_m2": 21.0}, "structure": {"cell": {"a": 4.351, "c": 10.531}, "sites": [["Sr", "2g", 0, 0.5, 0.2467], ["Pd", "1a", 0, 0, 0], ["Zn", "1b", 0.5, 0.5, 0], ["Zn", "1c", 0.5, 0.5, 0.5], ["Zn", "1d", 0, 0, 0.5], ["Zn", "2g", 0, 0.5, 0.6273], ["Zn", "2g", 0, 0.5, 0.8737]], "relaxed_in": "r²SCAN", "starting_structure": "a calculated one from the Alexandria database"}, "ground_state": {"method": "r²SCAN", "program": "dft", "energy_above_hull_meV_per_atom": 40, "magnetic_order": "none"}, "notes_on_the_results": {"notes": ["The plasma frequency is 5.73 eV in the ab plane and 4.33 along c, with a root mean square of 5.31. On their own k-mesh, these sums have 0.47 states per eV and atom at the Fermi level.", "The resistivity times λ is 10.5 × 10⁻¹⁶ Ω m² in the ab plane and 21.0 along c, with a harmonic mean of 12.6."]}, "run_times": {"this_property": ["r²SCAN single point with band energies (10 atoms, 256 k-points, bands at 50 k-points): 27 s on 4 vCPUs (AMD EPYC).", "r²SCAN single point with band energies, 6 runs (10 atoms, 256 k-points): from 13 s (bands at 115 k-points) to 1.7 min (bands at 320 k-points) on 16 vCPUs, summing to 3.7 min.", "BoltzTraP2, band interpolation and Boltzmann transport, 4 runs (10 atoms, 9 bands): from 9 s (50 irreducible k-points) to 18 s (660 irreducible k-points) on 4 vCPUs (AMD EPYC), summing to 49 s.", "Together these used 65 vCPU-minutes."]}}